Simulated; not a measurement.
{"material": "amorphous SiO₂/largely crystalline HfO₂ with an oxide layer of Ce, at 10.9×10¹⁴ cations/cm²", "family": "thinner and thicker dipole layers between amorphous silica and largely crystalline hafnia", "design": {"dopant": "Ce", "codopant": null, "share": 50, "cations": 12}, "added_cations_1e14_per_cm2": {"Ce": 10.88}, "method": "Learned potentials made this structure. NEP89 quenched the two films, and PET-MAD relaxed them, and then, with every mass set to 25 u, melted the middle of the stack at 5000 K, held it at 3200 K for 4.5 ps, cooled it to 1400 K in 9 ps and then to 100 K, and relaxed it. r²SCAN at 500 eV (PAW, Γ point, dipole correction) then relaxed it for up to 12 steps, towards 0.12 eV/Å. Atoms tagged 0 stayed where the potentials put them, and those tagged 2 moved as one body. The undoped stacks' and crystalline oxides' values were calculated beforehand in the DFT code, with the same PAW files. A threshold shift is the vacuum step of a blank, which is the same stack with a layer of HfO₂, less this stack's. The blank's layer has as many cations as this one. What HSE06 adds to the blank is taken from a blank with eight. No cell was tested for whether bonds still join the silica to the hafnia.", "check_against_measurements": "At this dose the method failed its check. With La, Al and Y, mean shifts from the blank were 0.37 V off, where predicting no shift gives 0.29, though the three came out in the measured order. From the stack with no layer, which wasn't the check's zero, they were 0.20 V off. The measured values were interpolated or scaled from other doses, and the other elements and quantities are unchecked at this one. No measured shift was compared for Ce.", "limits": "There is no silicon channel, gate metal or fixed charge, and the layer was put at the interface by hand. The potentials have no explicit long-range electrostatics. PET-MAD's energies favour large dipoles more than r²SCAN's do, so it probably exaggerates differences between layers. The slab's free faces can set its gap. The melt's height is fixed by an assumed volume for each oxide, which the added thickness mostly repeats.", "note": "This is one small glass. Its step scatters from glass to glass by 0.6 to 1.2 V, depending on the layer, so only the mean of many is a prediction. A state's shares are as the DFT code divides it among the atoms, and another division would give other shares.", "zero_of_the_shifts": "The blank only adds HfO₂ to HfO₂, which should shift nothing, yet its vacuum step lies 0.41 ± 0.05 V from that of the stack with no layer, for an unknown cause. So the zero of these shifts is unsure by about that much, and those from the blank were mostly more negative than the measured ones.", "threshold_shift_of_all_cells_V": {"mean": -0.742, "standard_error": 0.063, "cells": 125, "mean_from_the_stack_with_no_layer": -0.341}, "r2SCAN": {"vacuum_step_hafnia_less_silica_eV": -1.147, "slab_gap_eV": 1.735, "highest_filled_state_shares": {"O": 0.95, "Si": 0.0, "Hf": 0.04, "Ce": 0.0}, "lowest_empty_state_shares": {"O": 0.04, "Si": 0.0, "Hf": 0.0, "Ce": 0.95}, "threshold_shift_V": -1.103, "largest_force_left_eV_per_angstrom": 0.764, "dopants": {"Ce": {"effective_coordination_number": 5.11, "oxygen_bond_angstrom": 2.245, "share_of_its_oxygens_on_Si": 0.44, "share_of_its_oxygens_on_Hf": 0.38}}, "Si_O_Si_bridges": 39, "oxygens_on_one_Si": 18, "O_O_bonds": 0}, "structure_from_the_learned_potentials": {"cell_angstrom": [10.5, 10.5, 31.0], "elements": "O O O O O Si Si Si Si O Si Si O O O O O O O O Si Si O O Si Si O O O O Si O O Si Si O O Si O O Si Si Si Si O Si O O O O O O Si Si O O O Si O O O O O Si O O O O O Si O O Hf O Hf Hf Hf Hf O O O O O O O O O O O Hf O O O O O O O O O O O O O O Hf Hf Hf O O O O O Hf Hf Hf O O O O O Hf Hf Hf Hf Hf Hf O Hf O Hf Hf O O O O O Hf Hf O O Hf O O O Ce Ce O Ce O Ce O O O O O Ce Ce O Ce O Ce O O Ce O O O O O O Ce O O O O O Ce O Ce O", "tags": "011010011110010011100101011000111100001111111011100001110000000000111001221111211121211221222121121212211212212121211212122122221122111121222112111111111111111111111111111111111111", "positions_angstrom": [[1.5, 6.109, 8.692], [0.844, 2.103, 11.949], [8.369, 9.337, 11.569], [9.453, 1.032, 5.365], [9.562, 5.353, 9.354], [4.208, 8.184, 6.37], [9.647, 2.476, 6.16], [9.406, 8.023, 11.775], [0.354, 8.635, 14.486], [1.945, 8.842, 14.756], [8.045, 4.8, 9.519], [3.072, 6.487, 8.559], [7.533, 4.379, 8.062], [9.512, 3.826, 12.603], [8.498, 3.562, 5.747], [2.8, 2.696, 7.684], [2.224, 1.359, 9.969], [2.386, 0.103, 12.432], [1.187, 3.883, 16.082], [9.347, 2.106, 7.723], [7.524, 4.675, 6.475], [8.199, 3.157, 11.951], [7.769, 8.031, 7.804], [3.601, 2.403, 11.967], [6.704, 9.218, 7.834], [10.484, 6.639, 9.045], [9.277, 6.942, 21.705], [3.265, 4.152, 5.6], [8.193, 6.123, 6.091], [9.105, 8.671, 5.564], [2.303, 1.49, 11.599], [8.151, 5.032, 15.558], [9.089, 0.61, 9.873], [5.838, 8.116, 16.118], [9.963, 10.041, 5.877], [0.976, 9.902, 5.357], [5.645, 8.907, 6.649], [2.952, 1.328, 8.549], [4.445, 9.495, 11.095], [0.028, 8.416, 12.885], [4.562, 5.253, 15.594], [2.261, 3.982, 14.883], [8.046, 0.349, 11.081], [0.266, 2.963, 13.183], [6.993, 5.855, 10.127], [2.338, 2.895, 6.128], [6.931, 3.77, 12.694], [3.722, 6.656, 10.028], [4.636, 9.081, 15.59], [3.351, 7.867, 7.723], [0.69, 3.065, 5.996], [9.98, 10.101, 7.499], [4.397, 5.188, 6.238], [5.198, 10.378, 9.997], [5.91, 9.08, 9.225], [1.448, 4.028, 13.51], [5.934, 4.643, 6.035], [2.359, 10.478, 5.972], [3.961, 5.355, 7.806], [3.424, 9.337, 5.55], [2.252, 0.192, 7.604], [2.692, 1.472, 5.378], [4.458, 0.77, 8.813], [8.807, 7.499, 6.697], [10.143, 7.243, 7.56], [4.354, 6.725, 5.623], [10.179, 7.644, 10.334], [8.131, 3.419, 10.368], [6.497, 0.642, 10.63], [9.003, 0.622, 8.28], [7.481, 0.161, 7.851], [8.404, 6.898, 12.372], [3.895, 5.153, 25.214], [5.045, 3.402, 25.639], [8.066, 8.616, 21.485], [5.528, 3.468, 20.307], [0.179, 6.923, 20.202], [0.237, 10.304, 20.137], [10.295, 3.412, 25.643], [1.48, 10.399, 21.9], [1.52, 5.137, 20.064], [4.031, 3.446, 21.776], [2.603, 3.41, 25.59], [4.264, 1.796, 19.887], [5.365, 5.154, 23.825], [2.664, 2.963, 17.986], [6.777, 6.893, 21.923], [5.364, 8.655, 23.822], [10.291, 10.411, 25.638], [5.416, 10.484, 20.246], [7.849, 10.41, 25.588], [7.891, 8.659, 23.631], [5.366, 1.657, 23.82], [8.905, 2.274, 16.94], [2.6, 10.407, 25.585], [1.357, 1.656, 20.013], [10.262, 7.445, 15.437], [2.644, 1.662, 23.63], [6.514, 3.093, 18.186], [2.642, 8.661, 23.626], [4.035, 9.029, 19.67], [5.042, 10.406, 25.635], [5.04, 6.904, 25.638], [9.439, 5.122, 20.003], [2.972, 5.224, 21.506], [1.23, 10.412, 24.112], [2.868, 1.712, 21.476], [7.893, 5.158, 23.633], [10.291, 6.908, 25.639], [7.953, 6.665, 17.889], [7.848, 6.912, 25.588], [1.513, 3.404, 21.971], [6.484, 3.406, 24.113], [8.21, 1.535, 21.61], [1.233, 3.412, 24.114], [9.432, 8.618, 19.75], [1.516, 6.908, 21.949], [7.895, 1.661, 23.632], [6.741, 10.394, 22.009], [7.852, 3.409, 25.59], [0.207, 3.416, 20.36], [3.893, 8.655, 25.211], [9.143, 8.659, 25.216], [8.057, 5.216, 21.534], [6.479, 6.906, 24.114], [9.146, 5.158, 25.217], [2.599, 6.911, 25.581], [3.898, 1.656, 25.214], [4.022, 7.004, 21.423], [7.669, 1.357, 18.287], [6.481, 10.407, 24.113], [0.114, 8.661, 23.826], [0.226, 6.58, 18.139], [4.002, 10.476, 21.738], [9.303, 10.331, 21.672], [3.371, 2.784, 14.993], [9.147, 1.661, 25.217], [2.861, 8.706, 21.469], [0.116, 1.664, 23.826], [2.644, 5.156, 23.628], [1.228, 6.91, 24.11], [0.545, 10.282, 18.041], [10.268, 2.079, 14.44], [0.114, 5.16, 23.824], [7.294, 5.948, 14.048], [2.058, 5.14, 17.796], [5.547, 8.1, 17.704], [8.523, 4.748, 17.78], [9.238, 3.3, 21.726], [8.433, 0.977, 15.112], [6.504, 1.784, 15.345], [5.433, 6.603, 15.606], [2.987, 5.445, 15.155], [5.738, 0.5, 18.171], [9.955, 9.88, 15.108], [5.153, 2.45, 13.482], [0.903, 1.816, 17.292], [6.716, 3.496, 21.983], [5.564, 7.265, 10.89], [4.481, 4.531, 17.019], [3.087, 9.053, 17.443], [8.258, 1.495, 12.245], [6.69, 8.829, 20.022], [3.754, 9.334, 13.414], [2.976, 0.577, 16.995], [5.117, 0.371, 13.46], [6.827, 5.094, 19.903], [4.214, 5.013, 19.792], [1.476, 8.607, 19.99], [9.291, 1.481, 19.682], [9.224, 8.343, 17.104], [8.16, 10.267, 17.125], [7.334, 8.189, 15.511], [5.36, 4.52, 14.405], [6.803, 1.625, 20.212], [0.134, 3.641, 18.335], [5.442, 7.0, 19.601], [3.097, 7.037, 17.848], [4.578, 2.181, 17.228], [5.322, 7.394, 12.862]]}, "structure_after_r2SCAN": {"cell_angstrom": [10.5, 10.5, 31.0], "elements": "O O O O O Si Si Si Si O Si Si O O O O O O O O Si Si O O Si Si O O O O Si O O Si Si O O Si O O Si Si Si Si O Si O O O O O O Si Si O O O Si O O O O O Si O O O O O Si O O Hf O Hf Hf Hf Hf O O O O O O O O O O O Hf O O O O O O O O O O O O O O Hf Hf Hf O O O O O Hf Hf Hf O O O O O Hf Hf Hf Hf Hf Hf O Hf O Hf Hf O O O O O Hf Hf O O Hf O O O Ce Ce O Ce O Ce O O O O O Ce Ce O Ce O Ce O O Ce O O O O O O Ce O O O O O Ce O Ce O", "tags": "011010011110010011100101011000111100001111111011100001110000000000111001221111211121211221222121121212211212212121211212122122221122111121222112111111111111111111111111111111111111", "positions_angstrom": [[1.5, 6.109, 8.692], [0.678, 2.453, 11.904], [8.301, 9.277, 11.452], [9.453, 1.032, 5.365], [9.574, 5.396, 9.358], [4.208, 8.184, 6.37], [9.647, 2.476, 6.16], [9.496, 8.127, 11.676], [0.144, 9.068, 14.35], [1.707, 9.253, 14.768], [8.089, 4.783, 9.516], [3.072, 6.487, 8.559], [7.533, 4.379, 8.062], [9.15, 3.746, 12.909], [8.498, 3.562, 5.747], [2.8, 2.696, 7.684], [2.147, 1.472, 9.925], [2.211, 0.448, 12.376], [1.176, 4.875, 15.839], [9.347, 2.106, 7.723], [7.524, 4.675, 6.475], [8.075, 3.068, 11.899], [7.769, 8.031, 7.804], [3.367, 2.802, 11.865], [6.704, 9.218, 7.834], [10.505, 6.66, 9.029], [9.15, 7.691, 21.55], [3.265, 4.152, 5.6], [8.193, 6.123, 6.091], [9.105, 8.671, 5.564], [2.134, 1.821, 11.517], [8.198, 5.568, 15.665], [9.106, 0.606, 9.87], [5.647, 8.676, 16.003], [9.963, 10.041, 5.877], [0.976, 9.902, 5.357], [5.645, 8.907, 6.649], [2.952, 1.328, 8.549], [4.346, 9.526, 11.062], [0.065, 8.775, 12.722], [4.562, 5.768, 15.23], [2.154, 4.71, 14.566], [8.028, 0.313, 11.037], [0.2, 3.285, 13.207], [7.039, 5.806, 10.185], [2.338, 2.895, 6.128], [6.625, 3.494, 12.336], [3.721, 6.66, 10.034], [4.419, 9.572, 15.429], [3.351, 7.867, 7.723], [0.69, 3.065, 5.996], [9.98, 10.101, 7.499], [4.397, 5.188, 6.238], [5.172, 10.363, 9.988], [5.889, 9.064, 9.217], [1.197, 4.575, 13.279], [5.934, 4.643, 6.035], [2.359, 10.478, 5.972], [3.961, 5.355, 7.806], [3.424, 9.337, 5.55], [2.252, 0.192, 7.604], [2.692, 1.472, 5.378], [4.458, 0.77, 8.813], [8.807, 7.499, 6.697], [10.143, 7.243, 7.56], [4.354, 6.725, 5.623], [10.265, 7.726, 10.27], [8.297, 3.407, 10.356], [6.489, 0.607, 10.596], [9.003, 0.622, 8.28], [7.481, 0.161, 7.851], [8.678, 6.933, 12.377], [3.773, 5.895, 25.043], [4.923, 4.144, 25.468], [7.954, 9.38, 21.323], [5.389, 4.167, 20.166], [0.055, 7.68, 20.055], [0.096, 11.073, 19.959], [10.173, 4.154, 25.472], [1.357, 11.128, 21.729], [1.386, 5.879, 19.884], [3.917, 4.175, 21.62], [2.481, 4.152, 25.419], [4.099, 2.523, 19.71], [5.244, 5.896, 23.654], [2.463, 3.631, 17.799], [6.646, 7.622, 21.711], [5.243, 9.397, 23.651], [10.17, 11.153, 25.467], [5.273, 11.198, 20.101], [7.728, 11.152, 25.417], [7.77, 9.401, 23.46], [5.244, 2.399, 23.649], [8.747, 2.87, 16.72], [2.479, 11.149, 25.414], [1.205, 2.388, 19.891], [9.831, 7.904, 15.184], [2.523, 2.404, 23.459], [6.375, 3.787, 17.978], [2.521, 9.403, 23.455], [3.909, 9.734, 19.525], [4.92, 11.148, 25.464], [4.918, 7.646, 25.466], [9.337, 5.867, 19.863], [2.836, 5.941, 21.338], [1.109, 11.154, 23.941], [2.722, 2.433, 21.319], [7.772, 5.9, 23.462], [10.169, 7.65, 25.468], [7.742, 7.392, 17.811], [7.727, 7.654, 25.417], [1.397, 4.168, 21.785], [6.362, 4.148, 23.942], [8.056, 2.291, 21.432], [1.112, 4.154, 23.943], [9.291, 9.366, 19.596], [1.394, 7.654, 21.765], [7.773, 2.403, 23.461], [6.614, 11.134, 21.834], [7.73, 4.151, 25.419], [0.09, 4.143, 20.164], [3.771, 9.397, 25.04], [9.022, 9.401, 25.045], [7.949, 5.938, 21.38], [6.358, 7.648, 23.943], [9.025, 5.9, 25.046], [2.477, 7.653, 25.41], [3.776, 2.398, 25.043], [3.889, 7.722, 21.252], [7.517, 2.033, 18.111], [6.36, 11.149, 23.942], [-0.007, 9.403, 23.655], [0.035, 7.408, 17.99], [3.872, 11.208, 21.582], [9.176, 11.093, 21.5], [3.147, 3.419, 14.81], [9.025, 2.403, 25.046], [2.713, 9.443, 21.298], [-0.005, 2.406, 23.656], [2.522, 5.898, 23.457], [1.107, 7.652, 23.939], [0.357, 11.089, 17.854], [10.614, 2.489, 14.617], [-0.007, 5.902, 23.653], [7.448, 6.729, 14.174], [1.971, 5.817, 17.655], [5.345, 8.751, 17.571], [8.33, 5.398, 17.745], [9.132, 4.029, 21.542], [8.278, 1.504, 15.006], [6.311, 2.187, 15.24], [5.369, 7.145, 15.483], [3.142, 6.017, 14.437], [5.573, 1.181, 18.013], [9.733, 10.352, 14.847], [4.886, 2.819, 13.419], [0.73, 2.541, 16.925], [6.608, 4.203, 21.817], [5.583, 7.235, 10.841], [4.175, 5.188, 16.678], [2.963, 9.738, 17.307], [8.276, 1.427, 12.217], [6.569, 9.568, 19.859], [3.531, 9.647, 13.3], [2.842, 1.267, 16.793], [4.851, 0.694, 13.3], [6.718, 5.76, 19.752], [4.085, 5.721, 19.6], [1.339, 9.371, 19.802], [9.104, 2.225, 19.5], [9.089, 8.938, 17.064], [8.03, 10.91, 17.001], [7.138, 8.844, 15.4], [5.581, 4.987, 14.304], [6.628, 2.355, 20.035], [-0.035, 4.349, 18.126], [5.376, 7.695, 19.532], [2.877, 7.73, 17.598], [4.384, 2.862, 17.114], [5.728, 7.573, 12.802]]}, "run_times": ["melt and quench of 2 cells with the learned potential PET-MAD, 64 runs (180 atoms): 2,544 to 5,465 s each on 4 vCPUs (AMD EPYC, Intel Xeon).", "r²SCAN relaxation, 127 runs (180 atoms): 558 to 12,392 s each on 16 vCPUs (AMD EPYC, Intel Xeon).", "HSE06 single point, 4 runs (180 atoms): 775 to 987 s each on 16 vCPUs (AMD EPYC, Intel Xeon)."]}